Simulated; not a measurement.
{"property": "binding of a point defect to a dislocation", "host": "GaP", "host_structure": "zinc-blende", "dislocation": "perfect 60° dislocation", "burgers_vector": "1/2⟨110⟩, 3.86 Å long", "line": "⟨110⟩", "glide_plane": "{111}", "core": "P core", "form": "glide set, with a 5/7 ring and a single period (rings as seen along the line)", "defect": "Sn in place of Ga", "series": ["Substitutes for Ga, and its vacancy, at the perfect 60° dislocation (P core) in GaP, by defect", "Sn in place of Ga at the dislocations of GaP, by dislocation"], "definition": "The defect's energy in the perfect crystal less that at its best place found at the core, each over the same cell without it, so that a positive value means attraction. The defect is defined by the atoms added and removed, and may take any shape. The main value has the Fermi level at the middle of each method's own gap, and on each side the charge that HSE06 makes stable there, among those found. The cores' own bands keep their filling.", "cell": "A periodic cell of 576 atoms, 15.4 Å long along the line, has two straight dislocations of opposite sign. Each lies 19 Å from the nearest other, and the cell was strained to cancel its mean stress, except along the line. They were begun undissociated, and the cell is too small for widely split partials. The two cores are chemically unlike, and can carry opposite charges, which shifts each one's electrostatic potential. One dislocation takes the defect.", "method": "Plane-wave PAW DFT in our DFT code, at 0 K, with no vibrations or spin–orbit coupling. Every run has a cutoff of 330 eV (the middle of its fade, and below the program's default for many elements) and Gaussian smearing of 0.01 eV. r²SCAN relaxed the structures, at its own lattice. The values in HSE06 and a dielectric-dependent r²SCAN hybrid (10.7% exact exchange, which is 1/ε∞ in r²SCAN) are single points on those. Each supercell's energy follows our DFT code's search for lower electronic states, magnetic ones included. The reference is a perfect supercell of 576 atoms with the same length along the line. Forces are under 0.02 eV/Å, at the k-point (¼, ¼, ¼). Charged cells have Kumagai and Oba's correction, with r²SCAN's static permittivity (a mean of 11.4), and the two cells are aligned by the potential at the atoms farthest from the cores. A charge counts only where our own test finds its carriers bound to the defect, and not spread through the cell or along a core. A carrier that only a hybrid's own relaxation would trap is missed.", "search": "At the core the learned potential PET-MAD made 57 relaxations, from unlike sites and from random leaps. At each charge of the main search another learned potential relaxed 37 starts. DFT relaxed 16 structures: the lowest of those and some sites picked for their strain or bonding, and at other charges its own lowest and some with a bond opened. The perfect crystal was searched likewise, with 4 in DFT.", "known_errors": "This kind of calculation missed its small check against measurements. In Si, r²SCAN binds neutral O 44% and neutral B 90% more strongly than measured, and neutral Au 53% more weakly, though measurements average over sites. A weaker check of sites, mostly against images of nitride alloys, passed with 9 of 10: in eight cases in GaN, AlN and diamond (four from one experiment) r²SCAN puts the solute on the observed side of the core, as its size alone would, and in GaN it picks the dislocation that gathers more Al, but not the one that gathers more Mg. Binding energies in other hosts, and the charge levels, are unchecked. In 15 repeats, a cell with 1.8 times the atoms changed r²SCAN's binding by 0.025 eV (3%) on average, and by up to 0.08 eV (20%) for a charged dopant in GaAs. In 5, a longer line changed it by 0.016 eV (1%) on average. In 29 random cases, two searches from different seeds, one twice as wide and neither with exchanges of atoms, gave main values within 0.05 eV in 25. For a vacancy and an interstitial in SiC they differed by 0.6 and 0.7 eV (19 and 66%). In 6 cases the energy at some charge differed by over 0.1 eV, so the other charges and the levels are less sure. On 67 bindings in 14 semiconductors, r²SCAN in VASP differed by 0.024 eV (2%) on average, and at most by 0.18 eV (43%), for Cu in InP. That leaves out five in which VASP ended in another spin state, and those in which it gave no value. In 58 tests of r²SCAN, PBEsol and RPBE on small cells, these settings gave forces within 0.5% of those at 600 eV with the default cores.", "doubts": ["A charged defect's binding here includes the electrostatic potential of a charged line, which depends on the distance to the other core, and in a real crystal on its screening."], "charge": {"at_the_core": 1, "in_the_perfect_crystal": 1}, "binding_energy_eV": {"r²SCAN": 0.36, "HSE06": 0.32, "dielectric-dependent r²SCAN hybrid": 0.35}, "agreement": "All find attraction. They span 0.04 eV, or 12% of their mean size.", "by_charge": {"+2": {"r²SCAN at the core": "leaves holes in a band", "r²SCAN in the perfect crystal": "not calculated"}, "+1": {"r²SCAN at the core": "4 P at 2.52–2.63 Å, 0.0 μB", "r²SCAN in the perfect crystal": "4 P at 2.50 Å, 0.0 μB", "binding_eV": {"r²SCAN": 0.36, "HSE06": 0.32}}, "0": {"r²SCAN at the core": "leaves electrons in a band", "r²SCAN in the perfect crystal": "leaves electrons in a band"}, "−1": {"r²SCAN at the core": "leaves electrons in a band", "r²SCAN in the perfect crystal": "leaves electrons in a band"}}, "charge_levels": {"about": "Transitions between the charges that count, in eV above the perfect crystal's valence edge, so with no shallow, hydrogen-like ones. HSE06 has only the charges that r²SCAN makes stable, or nearly so, in or near its gap, at the core or in the crystal. The core's are given only within the window in which the clean core stays neutral, as judged by the clean array's bands and by opening or forming a bond to trap two carriers, with like trials of one. Here it's narrowed by a deeper trap, which separate runs found by relaxing a guest's charged form without the guest.", "r²SCAN": {"crystal's_gap": 1.85, "in_the_perfect_crystal": "none found", "window": [0.46, 1.11], "at_the_core": "none found", "binding_eV_with_the_Fermi_level_at_the_window's_ends": [0.36, 0.36]}, "HSE06": {"crystal's_gap": 2.23, "in_the_perfect_crystal": "none found", "window": [0.76, 1.51], "at_the_core": "none found", "binding_eV_with_the_Fermi_level_at_the_window's_ends": [0.32, 0.32]}}, "by_place": {"about": "r²SCAN's binding at each unlike place that it relaxed, with the charge +1 there and in the perfect crystal.", "columns": ["x from the core's middle (Å)", "y", "the clean site's volume (% over the crystal's)", "nearest atoms", "binding (eV)"], "rows": [[1.0, 3.7, 10.9, "4 P at 2.52–2.63 Å", 0.36], [2.8, 0.6, 1.0, "4 P at 2.45–2.61 Å", 0.35], [-2.0, 0.7, -1.5, "5 P at 2.49–3.03 Å", 0.25], [-2.5, 3.9, 5.0, "4 P at 2.52–2.58 Å", 0.24], [1.4, -2.5, -6.5, "4 P at 2.45–2.50 Å", 0.19], [-8.0, 10.3, 0.2, "4 P at 2.49–2.50 Å", 0.05, "between the dislocations"]]}, "structures_in_r²SCAN": {"about": "Of the main states. Atoms are given in Å from the guest, with z along the line, and at the core y normal to {111}. The crystal's nearest neighbours are 2.36 Å apart. A Löwdin charge depends on its basis, and suits only a comparison of the two places.", "clean_core": {"period_ang": 3.86, "in_7.71_ang_of_line": {"rings_of_3_4_5_or_7_atoms": {"5": 2, "7": 6}, "atoms_without_their_four_usual_neighbours": {"P bonded to 2 Ga and 1 P": 2, "P bonded to 3 Ga and 1 P": 2}}, "shortest_and_longest_bonds_ang": {"Ga–P": [2.29, 2.52], "P–P": [2.21, 2.21]}, "least_and_greatest_bond_angle_deg": [85, 137]}, "at_the_core": {"ang_from_the_core's_middle": 3.8, "side": "away from the extra half-plane (stretched)", "clean_site's_Voronoi_volume_percent_over_the_crystal's": 10.9, "clean_site's_neighbours": {"P": 4}, "electron's_potential_energy_at_the_clean_site_over_the_far_atoms'_eV": -0.19, "nearest_atoms": "4 P at 2.52–2.63 Å", "ang_off_its_site": 0.05, "host_atoms_that_moved_over_0.3_bonds": 0, "Lowdin_charge_e": 0.58, "moment_added_to_the_cell_muB": 0.0, "charge_correction_eV": 0.06, "atoms": ["Sn 0.00 0.00 0.00", "P 1.35 -0.71 -2.00", "P 1.35 -0.71 2.07", "P 0.00 2.60 -0.03", "P -2.53 -0.68 -0.13", "Ga 0.01 0.05 3.90", "Ga 0.00 0.05 -3.92", "Ga 1.76 -3.10 -1.79", "Ga 3.58 0.23 -1.80", "Ga -3.56 0.21 1.84", "P -0.22 -3.92 -0.96", "Ga -1.15 3.38 1.92", "Ga -1.15 3.38 -2.01", "Ga 2.29 3.41 0.05", "Ga 1.76 -3.11 2.10", "Ga -3.56 0.21 -2.11", "Ga 3.59 0.23 2.07"]}, "in_the_perfect_crystal": {"nearest_atoms": "4 P at 2.50 Å", "ang_off_its_site": 0.0, "host_atoms_that_moved_over_0.3_bonds": 0, "Lowdin_charge_e": 0.58, "moment_added_to_the_cell_muB": 0.0, "charge_correction_eV": 0.07, "atoms": ["Sn 0.00 0.00 0.00", "P 1.18 -0.83 -2.04", "P 1.18 -0.83 2.04", "P -2.35 -0.83 0.00", "P 0.00 2.50 0.00", "Ga -0.02 0.01 -3.91", "Ga -0.02 0.01 3.91", "Ga -3.38 0.01 -1.97", "Ga -3.38 0.01 1.97", "Ga -1.14 3.18 1.97", "Ga -1.14 3.18 -1.97", "Ga 2.28 3.18 0.00", "Ga 3.40 0.01 -1.94", "Ga -2.24 -3.21 0.00", "Ga 1.12 -3.21 -1.94", "Ga 1.12 -3.21 1.94", "Ga 3.40 0.01 1.94"]}}, "run_times": ["r²SCAN relaxation of the host alone in the dipole's cell, with a search for lower electronic states, in our DFT code (576 atoms): 45 s on one H100.", "a search of a defect's sites and shapes, with the learned potential PET-MAD, 2 runs (576 atoms): 151 to 232 s each on 16 vCPUs (AMD EPYC, AMD EPYC 9755).", "r²SCAN relaxation of the defect in the dipole's cell, with a search for lower electronic states, in our DFT code, 16 runs (576 atoms): 43 to 324 s each on one H100.", "relaxations with a learned potential, and not DFT, 7 runs (576 atoms): 4 to 7 s each on one shared H100.", "HSE06 single point of the defect in the dipole's cell, with a search for lower electronic states, in our DFT code (576 atoms): 86 s on one H100.", "HSE06 single point of the host alone in the dipole's cell, with a search for lower electronic states, in our DFT code (576 atoms): 85 s on one H100.", "r²SCAN relaxation of carriers that the clean core traps, in the dipole's cell, with a search for lower electronic states, in our DFT code, 8 runs (576 atoms): 46 to 149 s each on one H100.", "r²SCAN relaxation of the host after the guest has left, in the dipole's cell, with a search for lower electronic states, in our DFT code, 2 runs (576 atoms): 64 s each on one H100.", "HSE06 single point of carriers that the clean core traps, in the dipole's cell, with a search for lower electronic states, in our DFT code, 2 runs (576 atoms): 87 to 97 s each on one H100.", "dielectric-dependent r²SCAN hybrid single point of the defect in the dipole's cell, with a search for lower electronic states, in our DFT code (576 atoms): 124 s on one H100.", "dielectric-dependent r²SCAN hybrid single point of the host alone in the dipole's cell, with a search for lower electronic states, in our DFT code (576 atoms): 116 s on one H100.", "r²SCAN relaxation of the host alone in the perfect supercell, with a search for lower electronic states, in our DFT code (576 atoms): 35 s on one H200.", "r²SCAN relaxation of the defect in the perfect supercell, with a search for lower electronic states, in our DFT code, 4 runs (576 atoms): 42 to 102 s each on one H200.", "HSE06 single point of the defect in the perfect supercell, with a search for lower electronic states, in our DFT code (576 atoms): 82 s on one H200.", "HSE06 single point of the host alone in the perfect supercell, with a search for lower electronic states, in our DFT code (576 atoms): 79 s on one H200.", "dielectric-dependent r²SCAN hybrid single point of the defect in the perfect supercell, with a search for lower electronic states, in our DFT code (576 atoms): 114 s on one H200.", "dielectric-dependent r²SCAN hybrid single point of the host alone in the perfect supercell, with a search for lower electronic states, in our DFT code (576 atoms): 112 s on one H200."]}